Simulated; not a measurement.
{"formula": "YCrO4", "space_group": "I4_1/amd", "property": "surface energy and work function", "of": {"face": "(1 0 0)", "termination": "O, with YCrO2 at 1.30 Å beneath it as cut"}, "method": {"name": "r²SCAN on a slab", "program": "dft", "known_error": "In our r²SCAN tests on four faces of Fe and Ni, work functions were 0.25 to 1.0 eV too low, and Fe's mean surface energy matched measurement; other magnets' are untested."}, "notes": ["The slab was started in the crystal's magnetic order, and no other was tried at the face.", "The surface stress is rough: in our test on one face of a metal, it went from 0.8 to 1.9 N/m with the mesh and the thickness.", "The moments are sizes, for each element's outermost atoms, however deep those lie. Each is within a sphere whose radius is about 0.4 of its atom's shortest bond, so a change in that bond at the face changes the value by that alone.", "The cut breaks 9.0 Y–O (2.30 Å) bonds per nm², for the two new faces together.", "The slab's atoms weren't shaken in DFT, so any distortion that orders the orbitals at the face may have been missed. In our tests with a U on six faces whose ions have a choice of orbitals, shaking lowered two surface energies, by 12 and 23%.", "The slab is bare and stoichiometric. A learned potential (PET-OMat) chose its cut and starting positions, from which r²SCAN relaxed it. A reconstruction may have been missed, and no other thickness was tried.", "The remaining notes are on the crystal's structure and ground state.", "Without a U, r²SCAN can turn an insulating oxide or halide with moments into a metal.", "r²SCAN can give a metal moments that are too large, or that the real one lacks, and can choose the wrong order."], "caution": "Some of these results are doubtful; see the notes after them.", "structure": {"origin_choice": 2, "cell": {"a": 7.115, "c": 6.242}, "sites": [["Y", "4a", 0, 0.75, 0.125], ["Cr", "4b", 0, 0.25, 0.375], ["O", "16h", 0, 0.0665, 0.2025]], "relaxed_in": "r²SCAN", "starting_structure": "a measured one from the Crystallography Open Database", "slab": {"atoms": 36, "thickness_A": 10.7, "surface_cell": {"a": 6.24, "b": 7.11, "gamma": 90.0}}}, "values": {"surface_energy_J_per_m2": 0.59, "work_function_eV": 5.06, "tensile_surface_stress_averaged_over_directions_N_per_m": 1.3, "outer_atoms_move_out_from_slab_middle_A": {"O": -0.04}, "moment_within_spheres_of_topmost_atoms_μB": {"Cr": 0.62}, "their_moment_within_spheres_in_the_crystal_μB": {"Cr": 0.8}}, "ground_state": {"method": "r²SCAN", "program": "dft", "energy_above_hull_meV_per_atom": 0, "magnetic_order": "ferromagnetic"}, "notes_on_the_results": {"notes": ["In r²SCAN+U (U = 1 eV on Cr) the crystal has a gap of 0.39 eV. Here it's relaxed and cut without the U, which our slabs keep only for closed shells, or for magnets with a clear gap. The slab's d or f electrons may still have settled in other orbitals than the crystal's, which isn't checked directly.", "The remaining notes are on the crystal's structure and ground state.", "The Cr ions lie on a symmetry axis and, by a rough count from the net moment, may have their d level partly filled. Uniform strains that split it led to no clearly lower state, but no run started from a Jahn–Teller distortion that alternates from ion to ion. So r²SCAN could have missed a gap that needs such a distortion, or an order of the orbitals or charges."]}, "run_times": {"this_property": ["The learned potential PET-OMat, first guess at the structure, which DFT may not use (12 atoms): 8 s on 4 vCPUs (Intel Xeon).", "The learned potential PET-OMat, screening and relaxations of candidate slabs, 3 runs (at most 96 atoms): from 62 s (1 face) to 6.0 min (13 faces) on 16 vCPUs, summing to 8.3 min.", "r²SCAN relaxation in a fixed cell, 4 runs (36 atoms, spin-polarised, cell with vacuum): from 80 s (49 k-points, 5 steps) to 3.2 min (49 k-points, 11 steps) on 16 vCPUs (AMD EPYC), summing to 8.4 min.", "r²SCAN single point, 7 runs (spin-polarised): from 37 s (12 atoms, 1,300 k-points) to 2.1 min (36 atoms, 100 k-points, cell with vacuum) on 16 vCPUs (AMD EPYC), summing to 9.0 min.", "Together these used 6.9 vCPU-hours.", "These runs were for 4 cuts of its faces together."]}}